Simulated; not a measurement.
{"formula": "BaBiVO5", "space_group": "P-1", "property": "spin–orbit splittings at the band edges", "method": {"name": "r²SCAN with spin–orbit coupling", "program": "dft", "known_error": "In our tests on 11 semiconductors with no atom heavier than tellurium, r²SCAN's split-off energies were typically 5% under the measured ones (in Carrier and Wei, arXiv:cond-mat/0403409), while its gaps are usually too narrow, and its spin splittings have had only one test against measurement (Sakano et al., arXiv:1205.3005)."}, "notes": ["The bands, and so the gap, were made self-consistent with spin–orbit coupling, with no atom moved.", "The crystal has an inversion, which with time reversal keeps every level twofold, so no band's spins are split.", "Coordinates of k are in the reciprocal axes of the conventional cell.", "The remaining notes are on the crystal's structure and ground state.", "With spin–orbit coupling a gap in r²SCAN is usually too narrow, so it needn't be nearer the real one than the gap without."], "structure": {"cell": {"a": 6.182, "b": 7.26, "c": 7.247, "alpha": 106.83, "beta": 101.57, "gamma": 109.85}, "sites": [["Ba", "2i", 0.1899, 0.3349, 0.1258], ["Bi", "2i", 0.3939, 0.9572, 0.7473], ["V", "2i", 0.1756, 0.3571, 0.652], ["O", "2i", 0.0369, 0.1827, 0.4018], ["O", "2i", 0.0339, 0.6413, 0.2328], ["O", "2i", 0.2737, 0.9685, 0.9989], ["O", "2i", 0.3432, 0.6066, 0.6607], ["O", "2i", 0.3814, 0.2949, 0.7927]], "relaxed_in": "r²SCAN", "starting_structure": "a guess, made by putting other elements into another crystal's structure, and relaxing or resizing it with learned potentials"}, "values": {"r²SCAN_gap_without_the_coupling_eV": 3.29, "r²SCAN_gap_with_the_coupling_eV": 3.18, "valence_top_at": "zone-boundary point k = (0.5, 0, 0)", "conduction_bottom_at": "near k = (−0.33, 0.25, 0.17)", "valence_spin_splitting_meV": 0, "valence_spin_splitting_coefficient_α_eV_Å": 0, "conduction_spin_splitting_meV": 0, "conduction_spin_splitting_coefficient_α_eV_Å": 0}, "ground_state": {"method": "r²SCAN", "program": "dft", "energy_above_hull_meV_per_atom": 0, "magnetic_order": "none"}, "notes_on_the_results": {"notes": ["Without the coupling, neither edge is a threefold level that lies clear of the other bands, so no split-off energy is given.", "The remaining notes are on the crystal's structure and ground state.", "Without spin–orbit coupling, a wide gap in r²SCAN of an oxide of Bi is typically within about 10% of the measured edge of absorption."]}, "run_times": {"this_property": ["r²SCAN+SOC single point with band energies (16 atoms, 36 k-points, with a search for the band edges over many further k-points): 32 s on 16 vCPUs (Intel Xeon)."]}}